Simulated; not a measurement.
{"film": "amorphous In–Ga–Zn oxide (In:Ga:Zn = 1:1:2)", "defect": "an oxygen vacancy", "method": "Plane-wave PAW DFT in VASP 6.6.1, with the potentials In_d, Ga_d_GW, Zn, O and H, at 450 eV, in a periodic amorphous cell of about 72 metal atoms, made self-consistent at the one k-point (¼, ¼, ¼). Each run begins with a rough one in PBEsol, which in a charged cell gives a BRMIX warning, as it starts from neutral atoms. Every run is a single point at a structure that r²SCAN relaxed in our DFT code, in a cell that a learned potential had quenched. A defect's structure is a minimum from a search about one site. It needn't be the lowest there, nor its charge the stable one. The cell has one defect for about 100 O, and a uniform background cancels any charge. Its O are matched to the perfect film's by the least movement, which also names any vacant site, and a distance from the defect is from the nearest of that site and its H. r²SCAN and LAK are meta-GGAs, and HSE06 is a screened hybrid. A quadrupole coupling, as NMR sees it, is C_Q = eQV_zz/h, where V_zz is the largest principal value in size of the electric field gradient at the nucleus, with the atoms at rest and no spin. η is that tensor's asymmetry, from 0 to 1, and near 1 the sign of C_Q means little. Q is 2.85783 for ²H, −25.58 for ¹⁷O, 772 for ¹¹⁵In, 107 for ⁷¹Ga and 122 for ⁶⁷Zn, in mb (Pyykkö, Mol. Phys. 116, 1328, 2018), the last good to 8%. The cores are frozen, so their polarisation is left out. The atoms described are any H, any hydroxyl's O, the nearest metal to any H on metal and, where electrons are trapped, the nearby metal or pair of metals whose spheres gain most s electrons in r²SCAN. Beside an H, those must also match the metals that hold the electrons in our DFT code. If that leaves no O or no metal, the most changed one is added, which is that within 4 Å whose 1s level the defect moves most, up or down. In, Ga and Zn count as bonded to O within 2.65, 2.35 and 2.5 Å, and to H within 2.45, 2.2 and 2.25, and H to O within 1.3.", "film's_making": "The film is modelled by 8 cubic, periodic and stoichiometric cells of 162 atoms, with no surface and no hydrogen of their own. A learned potential cooled each from a melt, at 30 K/ps from 1,900 to 700 K, at no pressure. Most compositions were cooled more slowly, but those like this one then tend to crystallise. r²SCAN relaxed the cells to zero pressure, though a cube keeps a shear stress of about 1 GPa, and aged them: it put a vacancy (neutral, and +2) or a proton at each O, or a hydride beside each metal atom, relaxed, undid that and relaxed again, and kept any form that was over 0.04 eV lower with no O–O or metal–metal bond. A wider search can still find lower ones. A sputtered or ALD film isn't made so, and its structure may differ.", "known_errors": "Against PySCF's r²SCAN with all electrons in 11 small molecules, the gradients at In, Ga and Zn were on average 10 to 12% too small with the usual potentials, and 2 to 4% with semicore ones, which free the next s and p shells. With either they were about 4% too small at O, and 3% too large at H. In four cells of amorphous InGaZnO₄, semicore potentials raised In's by 10%, Ga's by 9% and Zn's by 4%. No value here is corrected for that. In five defects' cells with the usual potentials, a cutoff of 600 eV or four k-points moved an element's in r²SCAN by under 1% on average. No larger cell was tried, and no second code has repeated a film.", "lab_check": "Against seven measured couplings of Zn, Ga and O in crystalline oxides and hydroxides, r²SCAN's median miss was 20%, which misses our bar of 15%, LAK's 20% and HSE06's 18%. r²SCAN's were 20 to 26% too small at three Ga, 43% at the one Zn, and up to 17% too large at three O. With semicore potentials, which we tried afterwards, its median miss was 18%. We found none at In or H, or in a film.", "series": "Quadrupole couplings: oxygen vacancies in amorphous In–Ga–Zn oxide (In:Ga:Zn = 1:1:2)", "cell": {"name": "cell 4, site 83", "atoms_with_no_defect": "In18 Ga18 Zn36 O90", "side_Å": 12.73, "film's_density_g/cm³": 5.67}, "charge": "0", "metals_about_the_vacant_site_in_the_perfect_film": "InGa2", "atoms_within_4_Å_of_the_defect_or_described_below,_by_their_numbers_in_this_cell,_xyz_in_Å": "the vacant site: 0.00 0.00 0.00; Ga 25: -1.03 0.92 0.70; Ga 30: 0.87 0.81 -1.00; In 10: 1.74 -1.30 0.80; O 156: 2.15 -0.53 -1.09; O 119: -2.02 -0.53 1.48; O 152: 0.32 0.86 -2.75; O 150: -0.50 2.13 2.04; O 92: 1.87 2.35 -0.64; O 133: 0.79 -2.88 -0.72; Zn 47: -0.93 -2.56 -1.48; O 115: -2.83 -0.06 -1.28; O 78: 0.55 -2.12 2.24; O 83: -2.44 2.12 0.22; O 87: 2.69 0.53 1.74; Ga 22: -3.17 -1.18 0.11; Ga 21: -1.20 -1.67 2.71; O 95: -2.25 -2.77 -0.11; Zn 64: 2.77 2.38 1.25; Zn 49: -0.57 2.49 -3.01", "about_this_form": ["The perfect film here is a lower form of the cell, to which the search for this defect led."], "nuclei": [{"nucleus": "¹⁷O of atom 78", "is": "the most changed O within 4 Å", "neighbours_(and_how_many_O_each_metal_has)": "Ga at 1.86 Å (4 O), Zn at 1.97 Å (4 O), In at 2.04 Å (5 O)", "from_the_defect_Å": 3.13, "in_the_perfect_film": "Ga at 1.86 Å (4 O), Zn at 1.96 Å (4 O), In at 2.08 Å (6 O)", "moved_from_there_Å": 0.08, "in_the_perfect_film_in_r²SCAN": {"C_Q_MHz": 5.21, "η": 0.36}, "C_Q_MHz": {"r²SCAN": 5.65, "LAK": 5.21, "HSE06": 5.91}, "η": {"r²SCAN": 0.41, "LAK": 0.39, "HSE06": 0.43}}, {"nucleus": "⁷¹Ga of atom 25", "is": "a metal with a share of the trapped electrons", "neighbours": "O at 1.88, 1.92 and 1.92 Å; nearest metal Ga at 2.56 Å", "from_the_defect_Å": 1.55, "in_the_perfect_film": "O at 1.84, 1.84, 1.85 and 1.87 Å; nearest metal Zn at 2.88 Å", "moved_from_there_Å": 0.38, "s_electrons_gained_in_r²SCAN": 0.09, "in_the_perfect_film_in_r²SCAN": {"C_Q_MHz": -12.9, "η": 0.77}, "C_Q_MHz": {"r²SCAN": -17.8, "LAK": -19.3, "HSE06": -18.6}, "η": {"r²SCAN": 0.57, "LAK": 0.52, "HSE06": 0.57}}, {"nucleus": "⁷¹Ga of atom 30", "is": "a metal with a share of the trapped electrons", "neighbours": "O at 1.83, 1.85 and 1.87 Å; nearest metal Ga at 2.56 Å", "from_the_defect_Å": 1.56, "in_the_perfect_film": "O at 1.80, 1.81, 1.83 and 1.87 Å; nearest metal In at 2.89 Å", "moved_from_there_Å": 0.4, "s_electrons_gained_in_r²SCAN": 0.06, "in_the_perfect_film_in_r²SCAN": {"C_Q_MHz": 12.2, "η": 0.32}, "C_Q_MHz": {"r²SCAN": 8.4, "LAK": -9.1, "HSE06": 8.6}, "η": {"r²SCAN": 0.91, "LAK": 0.97, "HSE06": 0.97}}], "other_atoms_within_4_Å": {"columns": "the atom (and its neighbours), its distance from the defect in Å, C_Q in MHz in the perfect film in r²SCAN, the same here in r²SCAN, LAK and HSE06, and η here in r²SCAN", "rows": ["In 10 (5 O, was 6 O) 2.31 209 -290 -290 -305 0.73", "O 156 (In2Ga) 2.47 3.89 5.20 4.87 5.43 0.94", "O 119 (Ga3) 2.56 5.88 6.01 5.69 6.19 0.22", "O 152 (InGaZn) 2.90 5.02 4.99 4.59 5.27 0.83", "O 150 (Ga2Zn) 2.99 -4.57 -4.64 -4.30 -4.88 0.81", "O 92 (InGaZn2) 3.07 2.41 -2.06 -1.91 -2.21 0.89", "O 133 (InZn3) 3.07 -1.84 -2.17 -2.13 -2.21 0.40", "Zn 47 (3 O) 3.10 46.7 52.9 54.0 53.3 0.11", "O 115 (Ga2Zn) 3.11 4.23 3.80 3.55 3.95 0.74", "O 83 (Ga2Zn2, was Ga2Zn) 3.24 -3.65 3.16 2.96 3.31 0.66", "O 87 (InGaZn) 3.25 5.19 5.57 5.17 5.77 0.23", "Ga 22 (4 O) 3.39 18.8 18.6 18.6 19.4 0.38", "Ga 21 (4 O) 3.41 2.2 -4.2 -4.1 -4.3 0.81", "O 95 (Ga2Zn) 3.57 4.62 4.65 4.35 4.81 0.06", "Zn 64 (4 O) 3.86 -23.6 -21.8 -22.0 -23.0 0.50", "Zn 49 (4 O) 3.95 -26.6 -25.7 -26.1 -27.1 0.33"]}, "run_times": ["r²SCAN ground state, with core levels and field gradients, in VASP, 2 runs (161 to 162 atoms): 499 to 654 s each on 16 vCPUs (AMD EPYC, Intel Xeon).", "LAK ground state, with core levels and field gradients, in VASP (161 atoms): 597 s on 16 vCPUs (Intel Xeon).", "HSE06 ground state, with core levels and field gradients, in VASP (161 atoms): 4,236 s on 16 vCPUs (AMD EPYC)."]}